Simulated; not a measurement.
{"formula": "Pr2O2IBr", "space_group": "P4mm", "property": "band gap", "method": {"name": "HSE06, without phonons or spin–orbit coupling, but for the values that name the coupling", "program": "our DFT code", "known_error": "In our tests on crystals other than halides to which it gave 4 to 6 eV, HSE06 missed 14 measured band gaps by 0.4 eV on average, nearly always too narrow, and 28 edges of absorption by as much, either way."}, "notes": ["Real 4f levels can lie within the gap, and absorb light below it.", "The remaining notes are on the crystal's structure and ground state.", "Pr is calculated as trivalent, with its 4f electrons held in the core, so their moment and levels are left out. Its PAW file is pslibrary's, regenerated with an added f projector that was set by agreement with VASP.", "Pr's filled 4f level can really lie above the anions' bands, and narrow the gap greatly. Pr₂O₃'s measured optical gap is 3.9 eV (quoted by Boust et al., arXiv:2110.00400), while in our test HSE06 gave 5.3 with Pr's 4f shell frozen.", "The ground state's values with spin–orbit coupling are our DFT code's without it, plus the changes that VASP finds in r²SCAN, since our DFT code can't add it with our PAW files that hold 4f electrons in the core."], "caution": "The crystal's structure or ground state is in some doubt; see the notes after the results.", "structure": {"cell": {"a": 4.082, "c": 8.494}, "sites": [["Pr", "1a", 0, 0, 0], ["Pr", "1b", 0.5, 0.5, 0.281], ["O", "2c", 0.5, 0, 0.1423], ["I", "1a", 0, 0, 0.5035], ["Br", "1b", 0.5, 0.5, 0.8194]], "relaxed_in": "r²SCAN+rVV10", "starting_structure": "a calculated one from the Open Quantum Materials Database"}, "values": {"band_gap_eV": 4.89, "gap_type": "direct", "valence_top_at": "Γ", "conduction_bottom_at": "Γ", "least_direct_gap_eV": 4.89, "band_gap_with_spin_orbit_eV": 4.54, "least_direct_gap_with_spin_orbit_eV": 4.58}, "ground_state": {"method": "r²SCAN+rVV10", "program": "our DFT code", "energy_above_hull_meV_per_atom": 9, "band_gap_eV": 4.27, "band_gap_with_spin_orbit_eV": 3.92, "magnetic_order_without_4f_moments": "none"}, "notes_on_the_results": {"notes": ["The gap with spin–orbit coupling is HSE06's, less the 0.35 eV that the coupling takes from the gap in VASP's r²SCAN on this structure. That is only an estimate, and may be too wide, since VASP's band edges weren't searched for. The least direct gap with it is estimated in the same way. The coupling can't be added in our DFT code, since our PAW files with 4f electrons in the core are only scalar-relativistic.", "The remaining notes are on the crystal's structure and ground state.", "The ground state's band edges weren't searched for again with spin–orbit coupling, so its gap with that may be too wide."]}, "run_times": {"this_property": ["Our DFT code, HSE06 single point with band energies (6 atoms, 75 k-points, bands at 5 k-points): 49 s on 16 vCPUs (Intel Xeon)."]}}